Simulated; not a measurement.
{"formula": "Nb4SnC2N", "space_group": "P-6m2", "property": "relaxed structure and formation energy", "method": {"name": "r²SCAN", "program": "our DFT code", "known_error": "On alloys and other crystals with few anions or none in our tests, it missed measured formation enthalpies by 0.05 eV per atom and volumes by 1.5% on average. Its competing phases and elements may have used any of our builds. Put on one zero, their energies agreed within 0.13 meV per atom in nine of ten, but about one magnetic run in fifty ended in another state."}, "notes": ["A learned potential took the relaxation's first steps, and DFT finished it. No distortion of lower symmetry was looked for, except any that an order of spins or orbitals brings, so the crystal may be unstable against one.", "The values with spin–orbit coupling rest on a further run, with no atom moved. All the others leave it out.", "The hull is built from a list of measured and predicted phases of these elements, in the same method. Most of those were relaxed by a learned potential and then loosely by DFT, which in a few left the potential's cell as it was.", "In our tests the cohesive energies of 22 transition metals missed by 0.4 eV per atom on average, and a compound carries its elements' errors in proportion.", "The states at the Fermi level are averaged over about 0.1 eV.", "A label such as Nb1 counts that element's sites, in the structure's order.", "Our list of phases has no other structure of this formula, so none was compared."], "structure": {"cell": {"a": 3.183, "c": 12.348}, "sites": [["Nb", "2g", 0, 0, 0.3837], ["Nb", "2h", "1/3", "2/3", 0.1947], ["Sn", "1a", 0, 0, 0], ["C", "2i", "2/3", "1/3", 0.286], ["N", "1d", "1/3", "2/3", 0.5]], "relaxed_in": "r²SCAN", "before_relaxation": {"source": "a calculated one from the Open Quantum Materials Database", "space_group": "P-6m2", "cell": {"a": 3.197, "c": 12.421}, "sites": [["Nb", "2g", 0, 0, 0.3835], ["Nb", "2h", "1/3", "2/3", 0.1939], ["Sn", "1a", 0, 0, 0], ["C", "2i", "2/3", "1/3", 0.2852], ["N", "1d", "1/3", "2/3", 0.5]]}}, "values": {"formation_energy_eV_per_atom": -0.694, "energy_above_hull_meV_per_atom": 64, "cohesive_energy_eV_per_atom": 6.82, "band_gap_eV": 0.0, "states_at_fermi_level_per_eV_per_atom": 0.37, "unenhanced_sommerfeld_coefficient_mJ_per_K2_per_mol_of_atoms": 0.88, "density_g_per_cm3": 8.1, "volume_Å3_per_atom": 13.55, "magnetic_order": "none", "formation_energy_with_spin_orbit_eV_per_atom": -0.694, "band_gap_with_spin_orbit_eV": 0.0, "states_at_fermi_level_with_spin_orbit_per_eV_per_atom": 0.38, "dimensions_of_bonding": 3, "is_polar": false, "nearest_neighbours_Å": {"Nb–C": 2.16, "Nb–N": 2.33, "Nb–Sn": 3.03}, "neighbours": {"Nb1": "3 C at 2.20 Å, 3 N at 2.33 Å and 10 Nb (1 at 2.87, 3 at 2.97 and 6 at 3.18 Å) [NbC₃N₃ octahedron, angles 86 to 93°]", "Nb2": "3 C at 2.16 Å, 9 Nb (3 at 2.97 and 6 at 3.18 Å) and 3 Sn at 3.03 Å", "Sn": "6 Nb at 3.03 Å and 6 Sn at 3.18 Å [anticuboctahedron]", "C": "6 Nb (3 at 2.16 and 3 at 2.20 Å)", "N": "6 Nb at 2.33 Å"}, "lowest_mixture_of_other_formulas": [{"formula": "Nb2SnC", "space_group": "P6_3/mmc", "share_of_atoms": 0.375, "formation_energy_eV_per_atom": -0.486, "structure_is_from": "the Materials Project"}, {"formula": "Nb6C5", "space_group": "P3_112", "share_of_atoms": 0.344, "formation_energy_eV_per_atom": -0.702, "structure_is_by_analogy": true}, {"formula": "NbN", "space_group": "P-62m", "share_of_atoms": 0.25, "formation_energy_eV_per_atom": -1.338, "structure_is_by_analogy": true}, {"formula": "Sn", "share_of_atoms": 0.031}], "energy_above_that_mixture_meV_per_atom": 64}, "repeats": [{"of": "relaxation and ground state", "report": ["VASP relaxed Nb₄SnC₂N again in r²SCAN, from our DFT code's structure but with its own starting spins, with VASP's own PAW files and energies of the elements. Our DFT code's values are in brackets.", "It has space group P-6m2, with a = 3.186 Å (3.183 Å), c = 12.318 Å (12.348 Å), and no atom shifted by more than 0.010 Å within the cell.", "Formation energy: −0.696 eV per atom (−0.694).", "Volume: 13.54 Å³ per atom (13.55).", "Gap: 0.00 eV (0.00)."], "run_times": {"this_calculation": ["The learned potential PET-OMat, finite-difference Hessian to precondition DFT's relaxation, 3 runs (8 atoms): 13 to 15 s each on 4 vCPUs (AMD EPYC), summing to 42 s."]}}], "notes_on_the_results": {"notes": ["Through its 3 C and 3 N, Nb1 shares a face with 1 Nb, edges with 9 Nb, and corners with 9 Nb (Nb–N/C–Nb 134 to 178°). Through its 3 C, Nb2 shares edges with 3 Nb, and corners with 9 Nb (Nb–C–Nb 95 to 178°). That count leaves out Sn.", "The formation energy is relative to bcc Nb, grey Sn, graphite and N₂ molecules.", "No lower state came from starting with parallel or opposed spins."]}, "run_times": {"relaxation_and_ground_state": ["The learned potential PET-MAD, first guess at the structure, which DFT may not use (8 atoms): 9 s on 4 vCPUs (AMD EPYC).", "Our DFT code, r²SCAN single point, 11 runs: from 5 s (8 atoms, 576 k-points, light settings) to 16 s (16 atoms, 242 k-points, spin-polarised, light settings) on 4 vCPUs (AMD EPYC), summing to 98 s.", "Our DFT code, r²SCAN single point, 2 runs (16 atoms, spin-polarised, light settings): 17 s (288 k-points) and 17 s (216 k-points) on 16 vCPUs (AMD EPYC).", "Our DFT code, r²SCAN relaxation (8 atoms, 432 k-points, 6 steps): 16 s on 4 vCPUs (AMD EPYC).", "Our DFT code, r²SCAN relaxation (8 atoms, 1,024 k-points, 5 steps): 12 s on 16 vCPUs (AMD EPYC).", "Our DFT code, r²SCAN single point with band energies (8 atoms, 576 k-points, bands at 204 k-points): 20 s on 4 vCPUs (AMD EPYC).", "Our DFT code, r²SCAN single point with density of states (8 atoms, 243 k-points, 1,944-point k-mesh for the density of states): 17 s on 4 vCPUs (AMD EPYC).", "Our DFT code, r²SCAN+SOC single point with density of states (8 atoms, 243 k-points, 1,944-point k-mesh for the density of states): 16 s on 16 vCPUs (AMD EPYC).", "Together these used 27 vCPU-minutes."]}}